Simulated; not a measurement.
{"formula": "Mg3In", "space_group": "P6_3/mmc", "property": "phonon spectrum", "method": {"name": "harmonic phonons by finite displacements in r²SCAN", "program": "The DFT code for the forces and phonopy 4.13 for the interpolation, with our own scripts for the force constants and sums", "known_error": "In our tests on crystals that r²SCAN makes metals without moments, the entropy at 298 K was typically 2% from the measured one and at worst 13% too low (13 crystals), the highest optical frequency at Γ, without any longitudinal shift, typically 4% and at worst 14% (14), and the zone's boundary wasn't tested."}, "notes": ["The force constants are from frozen waves at 6 distinct wavevectors, on a superlattice that is at least 12 Å across.", "The electrons are smeared by 0.15 eV, which weakens any anomaly that comes from the Fermi surface.", "The sums over the modes are given whether or not the crystal survives to each temperature, and leave out anharmonicity, thermal expansion and the electrons' part.", "The k-points can move a metal's low modes far: in our tests a denser mesh raised one by half in one metal, and made a large imaginary one real in another.", "An instability that the Fermi surface causes between the calculated wavevectors could be missed, as could a weak one to a uniform strain.", "The Debye temperature is that of a Debye spectrum with the same mean frequency, and can lie far from the usual one, which rests on the sound waves.", "The dispersion's lines are in the reciprocal axes of the conventional cell, and run from Γ up to the wave that doubles the primitive cell. A point with * is interpolated, which is least sure for the lowest branches, and can make a real mode imaginary."], "structure": {"cell": {"a": 6.3, "c": 5.172}, "sites": [["Mg", "6h", 0.8329, 0.6658, 0.25], ["In", "2c", "1/3", "2/3", 0.25]], "relaxed_in": "r²SCAN", "starting_structure": "a calculated one from the Materials Project"}, "values": {"has_imaginary_modes": false, "highest_frequency_cm-1": 258, "optical_frequencies_at_gamma_cm-1": [74, 82, 82, 113, 126, 126, 129, 131, 131, 135, 135, 188, 209, 209, 225, 225, 232, 232, 248, 250, 255], "frequencies_at_zone_boundary_cm-1": {"M": [59, 61, 62, 72, 85, 89, 90, 119, 134, 134, 155, 164, 173, 183, 185, 192, 202, 204, 206, 213, 220, 235, 236, 238], "A": [68, 68, 68, 68, 86, 86, 123, 123, 123, 123, 154, 154, 160, 160, 160, 160, 184, 184, 246, 246, 246, 246, 258, 258], "L": [75, 75, 79, 79, 88, 88, 124, 124, 134, 134, 142, 142, 176, 176, 191, 191, 198, 198, 220, 220, 227, 227, 249, 249]}, "dispersion_cm-1": {"(ζ, 0, 0)": {"ζ = 0": [0, 0, 0, 74, 82, 82, 113, 126, 126, 129, 131, 131, 135, 135, 188, 209, 209, 225, 225, 232, 232, 248, 250, 255], "ζ = 1/8*": [17, 19, 34, 73, 82, 83, 115, 117, 128, 131, 132, 136, 138, 141, 188, 208, 210, 221, 222, 231, 231, 247, 248, 253], "ζ = 1/4*": [33, 38, 64, 71, 81, 85, 104, 117, 132, 134, 139, 143, 149, 152, 189, 207, 211, 212, 214, 226, 229, 240, 243, 246], "ζ = 3/8*": [48, 53, 68, 77, 82, 87, 94, 118, 133, 135, 153, 154, 157, 175, 190, 200, 200, 205, 217, 219, 219, 236, 239, 240], "ζ = 1/2": [59, 61, 62, 72, 85, 89, 90, 119, 134, 134, 155, 164, 173, 183, 185, 192, 202, 204, 206, 213, 220, 235, 236, 238]}, "(ζ, ζ, 0)": {"ζ = 0": [0, 0, 0, 74, 82, 82, 113, 126, 126, 129, 131, 131, 135, 135, 188, 209, 209, 225, 225, 232, 232, 248, 250, 255], "ζ = 1/6*": [37, 44, 70, 71, 82, 83, 100, 124, 132, 134, 138, 147, 150, 160, 191, 204, 207, 212, 213, 227, 227, 237, 242, 243], "ζ = 1/4*": [53, 62, 67, 80, 80, 87, 88, 135, 138, 141, 143, 150, 158, 181, 188, 194, 203, 209, 215, 220, 222, 226, 233, 236], "ζ = 1/3*": [63, 63, 71, 78, 78, 82, 89, 144, 144, 145, 149, 149, 162, 162, 188, 207, 212, 212, 214, 214, 218, 218, 227, 234], "ζ = 1/2": [59, 61, 62, 72, 85, 89, 90, 119, 134, 134, 155, 164, 173, 183, 185, 192, 202, 204, 206, 213, 220, 235, 236, 238]}, "(0, 0, ζ)": {"ζ = 0": [0, 0, 0, 74, 82, 82, 113, 126, 126, 129, 131, 131, 135, 135, 188, 209, 209, 225, 225, 232, 232, 248, 250, 255], "ζ = 1/8*": [16, 16, 32, 75, 81, 81, 117, 125, 125, 126, 126, 132, 143, 143, 185, 201, 201, 227, 227, 237, 237, 241, 252, 255], "ζ = 1/4": [35, 35, 62, 79, 80, 80, 121, 121, 125, 125, 126, 141, 150, 150, 178, 186, 186, 226, 233, 233, 244, 244, 254, 256], "ζ = 3/8*": [54, 54, 76, 76, 81, 83, 121, 121, 125, 125, 139, 154, 154, 160, 167, 171, 171, 206, 241, 241, 248, 248, 256, 257], "ζ = 1/2": [68, 68, 68, 68, 86, 86, 123, 123, 123, 123, 154, 154, 160, 160, 160, 160, 184, 184, 246, 246, 246, 246, 258, 258]}}, "density_of_states": {"bin_width_cm-1": 20, "percent_of_modes": [0, 1, 3, 13, 9, 3, 13, 10, 8, 9, 8, 14, 8]}, "mean_frequency_cm-1": 156, "mean_frequency_by_element_cm-1": {"Mg": 180, "In": 83}, "debye_temperature_of_the_mean_frequency_K": 299, "widest_gap_cm-1": 0, "zero_point_energy_meV_per_atom": 29.0, "vibrational_free_energy_meV_per_atom": {"50 K": 28, "100 K": 24, "200 K": 4, "298 K": -27, "600 K": -167, "1000 K": -411}, "vibrational_entropy_J_per_K_mol_atoms": {"50 K": 3.8, "100 K": 12.3, "200 K": 26.0, "298 K": 35.2, "600 K": 52.1, "1000 K": 64.7}, "isochoric_heat_capacity_J_per_K_mol_atoms": {"50 K": 7.8, "100 K": 16.5, "200 K": 22.2, "298 K": 23.6, "600 K": 24.6, "1000 K": 24.8}, "isochoric_specific_heat_at_298_K_J_per_g_K": 0.504, "mean_on_site_force_constant_N_per_m": {"Mg": 50, "In": 53}, "rms_displacement_along_one_axis_at_298_K_Å": {"Mg": 0.124, "In": 0.115}, "rms_displacement_along_one_axis_at_0_K_Å": {"Mg": 0.066, "In": 0.044}, "rms_displacement_by_axis_at_298_K_Å": {"Mg": {"c": 0.128, "perpendicular to c": 0.121}, "In": {"c": 0.12, "perpendicular to c": 0.112}}}, "ground_state": {"method": "r²SCAN", "program": "dft", "energy_above_hull_meV_per_atom": 0, "magnetic_order": "none"}, "notes_on_the_results": {"notes": ["The zone's boundary is listed only where a wave doubles the cell. The softest mode there has 87% of its kinetic energy on In and 13% on Mg, and moves the atoms mostly along c. In moves furthest.", "The spectrum has no gap wider than 6 cm⁻¹."]}, "run_times": {"this_property": ["r²SCAN single point (8 atoms, 768 k-points): 23 s on 4 vCPUs (Intel Xeon).", "r²SCAN single point, 20 runs: from 19 s (8 atoms, 768 k-points) to 2.4 min (32 atoms, 192 k-points) on 16 vCPUs (Intel Xeon), summing to 24 min.", "phonopy, phonon spectrum and thermal properties from given force constants (8 atoms): 1 s on 4 vCPUs (AMD EPYC).", "phonopy, phonon density of states from given force constants (8 atoms): 2 s on 4 vCPUs (AMD EPYC).", "phonopy, phonon dispersion from given force constants (8 atoms): 2 s on 4 vCPUs (AMD EPYC).", "Together these used 6.4 vCPU-hours."]}}